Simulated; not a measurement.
{"formula": "TiCrAlC", "space_group": "P6_3mc", "property": "plasma frequency and Fermi velocity", "method": {"name": "r²SCAN", "program": "The DFT code and BoltzTraP2 26.3.1", "known_error": "In our tests on 28 metals, its plasma frequencies missed the measured ones by 13% in the median and were mostly too high, most of all in the magnets Fe and FeSn, at 1.7 and 2.6 times the measured."}, "notes": ["BoltzTraP2 interpolated the bands from 252 irreducible k-points. The sums over the Fermi surface are at 300 K, without spin–orbit coupling. The plasma frequency is Drude's, unscreened. All electrons are taken to have one mean free path λ, which isn't calculated. Correlations that make electrons heavier are left out.", "These are the figures of the magnetic order that is given, and can change much with that order.", "The remaining notes are on the crystal's structure and ground state.", "r²SCAN puts the magnetic metals Cr, Fe and Co too low in energy beside many of their compounds, so one that has been made can seem unstable, most of all where that element is among its competing phases.", "r²SCAN can give a metal moments that are too large, or that the real one lacks, and can choose the wrong order."], "caution": "The crystal's structure or ground state is in some doubt; see the notes after the results.", "values": {"plasma_frequency_eV": 2.02, "rms_fermi_velocity_1e5_m_per_s": 2.16, "resistivity_times_mean_free_path_1e-16_ohm_m2": 27.8, "lowest_plasma_frequency_eV": 1.21, "highest_plasma_frequency_eV": 2.32, "resistivity_times_mean_free_path_along_best_axis_1e-16_ohm_m2": 21.1, "resistivity_times_mean_free_path_along_worst_axis_1e-16_ohm_m2": 75.5}, "structure": {"cell": {"a": 2.954, "c": 13.215}, "sites": [["Ti", "2b", "1/3", "2/3", 0], ["Cr", "2b", "1/3", "2/3", 0.331], ["Al", "2b", "1/3", "2/3", 0.6731], ["C", "2a", 0, 0, 0.409]], "relaxed_in": "r²SCAN", "starting_structure": "a calculated one from the Open Quantum Materials Database"}, "ground_state": {"method": "r²SCAN", "program": "dft", "energy_above_hull_meV_per_atom": 159, "magnetic_order": "antiferromagnetic"}, "notes_on_the_results": {"notes": ["The plasma frequency is 2.32 eV in the ab plane and 1.21 along c, with a root mean square of 2.02. On their own k-mesh, these sums have 0.42 states per eV and atom at the Fermi level.", "The resistivity times λ is 21.1 × 10⁻¹⁶ Ω m² in the ab plane and 75.5 along c, with a harmonic mean of 27.8.", "The remaining notes are on the crystal's structure and ground state.", "A non-collinear magnetic order, of which none was calculated, is likely to be lower.", "In its magnetic order, a distortion strains the crystal by up to 0.3%, which is averaged out in the structure that is given."]}, "run_times": {"this_property": ["r²SCAN single point with band energies, 5 runs (32 atoms, 400 k-points, spin-polarised): from 1.8 min (bands at 46 k-points) to 4.9 min (bands at 320 k-points) on 16 vCPUs (AMD EPYC), summing to 17 min.", "BoltzTraP2, band interpolation and Boltzmann transport, 3 runs (32 atoms): from 4 s (22 bands, 46 irreducible k-points) to 7 s (28 bands, 252 irreducible k-points) on 4 vCPUs (AMD EPYC), summing to 15 s.", "Together these used 4.4 vCPU-hours."]}}